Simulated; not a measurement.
{"property": "hyperfine couplings of a paramagnetic defect, as ESR and ENDOR would see them", "host": "germanium", "formula": "Ge", "defect": "Cr on a site of Ge", "symbol": "Cr_Ge", "charge": 0, "spin_S": "1", "method": "Every coupling is calculated by DFT, and not measured, in the plane-wave PAW program VASP 6.6.1 (a patched build), with the tensors as in Szász, Hornos, Marsman and Gali (Phys. Rev. B 88, 075202). Each is under its method's name: the screened hybrid HSE06; DD-PBE0, an unscreened hybrid with a share of 1/ε∞ = 0.065 of exact exchange (with ε∞ from HSE06 in our DFT code); the meta-GGA r²SCAN; or the GGA PBEsol. With less exact exchange a trapped carrier tends to spread further. The cell has 216 sites, on the measured lattice (at 298 K, doi:10.1107/S0021889875010965), with one mean-value k-point, a cutoff of 400 eV and the PAW files Cr_pv and Ge_GW. The starting structure and the spin came from an earlier search over sites, shapes and spins, in r²SCAN and HSE06 in our DFT code. HSE06 relaxed it at that spin, aiming at forces under 0.05 eV/Å. Each method was then made self-consistent at that one structure and spin, from HSE06's orbitals. To show the one k-point's error, which is probably smaller in the hybrids, PBEsol was also run on a 2×2×2 Monkhorst–Pack mesh. The contact term includes VASP's perturbative term for the core's polarisation at Cr, which VASP finds with a GGA's potential in every method. It leaves out the frozen core's polarisation at Ge. No quadrupole coupling is given for Ge, as the field gradient there depends too much on the PAW file or on spin–orbit coupling. No zero-field splitting is given, since this method can't give one for spins on heavier atoms or on separate anions. The calculation is scalar-relativistic, with no spin–orbit coupling, and so has no g shift and no orbital term. It has no vibrations either. Nuclear spins, moments and abundances are from EasySpin's table, after Stone (IAEA INDC(NDS)-0658 and 0650).", "lab_check": "For transition-metal guests' own nuclei, the method missed its check against 28 measured couplings: HSE06's median error in a coupling's size was 39%, with 8 within 30%. DD-PBE0's was 39%, r²SCAN's 51% and PBEsol's 48%. Even the 16 d³ and d⁵ ions of V to Fe, which have little orbital moment, were all too small in size in HSE06, by 30 to 57%. The 5 d⁷ and d⁸ ions of Co, Ni and Cu, whose orbital term is left out, were all too large, by 15 to 216%. For nuclei other than transition-metal guests' own, the method passed its check against 73 measured couplings of 45 centres: HSE06's median error in a coupling's size was 7%, with 65 within 30%. DD-PBE0's was 7%, r²SCAN's 10% and PBEsol's 19%. HSE06's median error in 16 measured quadrupole couplings' sizes was 8%, and 58 of 71 centres had the point group of their source's model. Signs weren't checked, and many of the measured values were read from abstracts or from others' tables. Another 8 measured centres have no finished calculation.", "known_error": "In tests in HSE06 on a few centres, the largest coupling of the atom with the most spin changed by up to 7% in a cell twice as large (5 centres, in SiC, AlN, Si₃N₄ and HfO₂), by up to 3% with a higher cutoff and finer grids (9 centres), and by under 1% when relaxed further (10). In the first two of those tests, weaker couplings changed by up to 11% and 6%. All of those were at the Γ point. For five more centres in smaller cells of InGaZnO₄, In₂O₃ and ZnO, three of them at a mean-value point, the higher cutoff and finer grids changed none by over 4%. In narrower gaps the spin reaches further, and the errors are larger: for Se⁺ in Si, in PBEsol, 512 sites on a mesh changed the nearest Si's coupling by about 20%, and a weaker one by over a factor of two. Each PAW file was tested on a few small radicals or free ions, against all-electron X2C in PySCF in the same functional, with the coupling's operator by our own code. Each isotope below has VASP's error in a for the worst test with s-like spin, and for the worst with pure p or d spin, whose a comes from polarisation alone, where there was such a test. Those errors are percentages of the all-electron HSE06 value, and a positive one lies on the side away from zero. With p or d spin, much of r²SCAN's and PBEsol's difference from HSE06 in a is this error in the core's treatment, so b and the atoms' spins compare the functionals more fairly. The field gradients weren't tested in that way. Quadrupole couplings of B, Zn, Ga, Ge and In may be somewhat off. Searching 47 defects again, with three times the random moves, found a state that was over 0.1 eV lower at 5 of their 154 stable charges (3%), all in oxides.", "definitions": "Couplings are for H = S·A·I, with the state's whole spin S, and include the sign of the isotope's magnetic moment. The isotropic part a is the contact term. The axial part b is half of the dipolar principal value of largest size, so an axial tensor has a + 2b along its axis and a − b across it. At g = 2, 28.0 MHz splits a line by 1 mT. Vzz is the electric field gradient's principal value of largest size, and η is |Vxx − Vyy|/|Vzz|. In the methods other than HSE06, b and Vzz are from the principal values whose axes lie nearest to HSE06's. An atom's spin is the net spin, in electrons, of all the space that is nearer to it than to any other atom, so a vacancy's is shared among its neighbours. The parts by angular momentum are those within its PAW sphere, which misses much of a diffuse orbital and can take in some of a neighbour's. Places are in Å from the defect's middle. They and the axes are in the Cartesian frame of the primitive cell below. A small v is a vacancy.", "notes": ["In HSE06 the opposed spins add to -1.36, with up to -0.19 on one atom. If that is a further unpaired electron, and not just polarisation, one determinant isn't a pure spin state, and these couplings lack the projection on to one, which can change them by a third or more.", "Spin lies in the d shell of Cr. Except in high-spin d⁵ and octahedral d³, the missing orbital term can change its couplings by up to a factor of three, or even their sign."], "structure_in_HSE06": {"in_words": "One Cr lies on a 4-fold site of Ge, with 4 Ge at 2.47 to 2.48 Å.", "atoms_as_element_x_y_z_spin": ["Cr 0.00 0.00 0.00 3.57", "Ge 1.40 -1.47 -1.41 -0.19", "Ge 1.40 1.41 1.47 -0.19", "Ge -1.47 1.40 -1.41 -0.19", "Ge -1.43 -1.43 1.43 -0.19"]}, "spin_on_all_atoms_by_element": {"HSE06": {"Cr": 3.57, "Ge": -1.57}, "DD-PBE0": {"Cr": 3.15, "Ge": -1.15}, "r²SCAN": {"Cr": 3.27, "Ge": -1.27}, "PBEsol": {"Cr": 2.94, "Ge": -0.94}, "PBEsol on the mesh": {"Cr": 2.93, "Ge": -0.93}}, "isotopes": {"⁵³Cr": {"I": "3/2", "γ/2π_MHz/T": -2.411, "Q_barn": -0.15, "natural_abundance_percent": 9.501, "tests_on_radicals": {"with pure d spin": {"all_electron_a_in_HSE06_MHz": 62.9, "VASP's_error_percent": {"HSE06": 1, "r²SCAN": 27, "PBEsol": 7}}}}, "⁷³Ge": {"I": "9/2", "γ/2π_MHz/T": -1.49, "Q_barn": -0.19, "natural_abundance_percent": 7.73, "tests_on_radicals": {"with s-like spin": {"all_electron_a_in_HSE06_MHz": -209, "VASP's_error_percent": {"HSE06": 1, "r²SCAN": -2, "PBEsol": 1}}, "with pure p spin": {"all_electron_a_in_HSE06_MHz": -60.2, "VASP's_error_percent": {"HSE06": -3, "r²SCAN": -14, "PBEsol": 0}}, "VASP's_error_in_b_in_HSE06_percent": 1}}}, "about_the_shells": "No symmetry was imposed on the runs. The approximate point group has those of the crystal's operations that keep the nearby atoms within 0.07 Å (0.2 Å in a flexible network, if its bonds match), and the main spins and their couplings within 15%, in HSE06 or on a mesh if one was run. Spins and tensors are averaged over it, since the supercell and its k-point often have less symmetry than the defect. Where they split like nuclei by more than that, the group found is too low. A shell is the nuclei of one element that lie about as far from the defect's middle and whose principal values match within about 5% of the largest, by symmetry or by chance. Its values are their mean, and its place, neighbours and axis are those of one of them. Only the defect's own atoms, those with the most spin and the most strongly coupled are given, and none that lies nearly as close to the defect's image in the next cell. The values are for one frozen structure, whose spin can be gathered on fewer atoms than ESR finds. A real centre that hops or tunnels between like distortions shows their average, and one on another of the host's sites may differ.", "approximate_point_group": "Td", "shells": [{"nucleus": "⁵³Cr", "count": 1, "role": "the defect's own and the one with the most spin in HSE06", "place_Å": "0.00 0.00 0.00", "neighbours": "4 Ge at 2.47 to 2.48 Å", "spin_on_each_atom": {"HSE06": 3.574, "DD-PBE0": 3.154, "r²SCAN": 3.273, "PBEsol": 2.936, "PBEsol on the mesh": 2.932}, "spin_in_its_sphere_in_HSE06": {"s": 0.048, "p": -0.033, "d": 3.391}, "isotropic_a_MHz": {"HSE06": 12.6, "DD-PBE0": 10.8, "r²SCAN": -10.1, "PBEsol": 11.9, "PBEsol on the mesh": 11.9}, "core's_part_of_a_in_HSE06_MHz": 98.5, "axial_b_MHz": {"HSE06": 0.0, "DD-PBE0": 0.0, "r²SCAN": 0.0, "PBEsol": 0.0, "PBEsol on the mesh": 0.0}, "principal_values_in_HSE06_MHz": [12.6, 12.6, 12.6], "quadrupole_coupling_eQVzz/h_MHz": {"HSE06": 0.0, "DD-PBE0": 0.0, "r²SCAN": 0.0, "PBEsol": 0.0, "PBEsol on the mesh": 0.0}}, {"nucleus": "⁷³Ge", "count": 4, "place_Å": "-1.43 -1.43 1.43", "from_the_nearest_atom_with_the_most_spin_Å": 2.48, "neighbours": "3 Ge at 2.45 Å and 1 Cr at 2.48 Å", "spin_on_each_atom": {"HSE06": -0.188, "DD-PBE0": -0.122, "r²SCAN": -0.145, "PBEsol": -0.087, "PBEsol on the mesh": -0.088}, "spin_in_its_sphere_in_HSE06": {"s": -0.025, "p": -0.121, "d": 0.007}, "isotropic_a_MHz": {"HSE06": 40.6, "DD-PBE0": 28.1, "r²SCAN": 32.1, "PBEsol": 24.7, "PBEsol on the mesh": 24.6}, "axial_b_MHz": {"HSE06": 5.15, "DD-PBE0": 3.42, "r²SCAN": 4.05, "PBEsol": 2.58, "PBEsol on the mesh": 2.6}, "principal_values_in_HSE06_MHz": [50.8, 35.4, 35.4], "axis_of_b_in_HSE06": "0.58 0.58 -0.58"}, {"nucleus": "⁷³Ge", "count": 12, "place_Å": "-4.27 -4.27 1.44", "from_the_nearest_atom_with_the_most_spin_Å": 6.21, "neighbours": "4 Ge at 2.45 Å", "spin_on_each_atom": {"HSE06": -0.019, "DD-PBE0": -0.014, "r²SCAN": -0.015, "PBEsol": -0.011, "PBEsol on the mesh": -0.011}, "spin_in_its_sphere_in_HSE06": {"s": -0.002, "p": -0.011}, "isotropic_a_MHz": {"HSE06": 2.13, "DD-PBE0": 1.17, "r²SCAN": 1.86, "PBEsol": 0.86, "PBEsol on the mesh": 0.86}, "axial_b_MHz": {"HSE06": 0.58, "DD-PBE0": 0.4, "r²SCAN": 0.47, "PBEsol": 0.31, "PBEsol on the mesh": 0.31}, "principal_values_in_HSE06_MHz": [3.29, 1.58, 1.51], "axis_of_b_in_HSE06": "0.60 0.60 -0.53"}, {"nucleus": "⁷³Ge", "count": 12, "place_Å": "-0.03 2.81 2.86", "from_the_nearest_atom_with_the_most_spin_Å": 4.01, "neighbours": "4 Ge at 2.44 to 2.45 Å", "spin_on_each_atom": {"HSE06": -0.018, "DD-PBE0": -0.012, "r²SCAN": -0.011, "PBEsol": -0.009, "PBEsol on the mesh": -0.009}, "spin_in_its_sphere_in_HSE06": {"s": 0.001, "p": -0.008, "d": -0.002}, "isotropic_a_MHz": {"HSE06": -2.49, "DD-PBE0": -3.22, "r²SCAN": -2.65, "PBEsol": -3.63, "PBEsol on the mesh": -3.62}, "axial_b_MHz": {"HSE06": 0.48, "DD-PBE0": 0.29, "r²SCAN": 0.3, "PBEsol": 0.2, "PBEsol on the mesh": 0.2}, "principal_values_in_HSE06_MHz": [-3.05, -2.88, -1.53], "axis_of_b_in_HSE06": "-0.44 0.63 0.63"}, {"nucleus": "⁷³Ge", "count": 12, "place_Å": "5.64 5.64 0.02", "from_the_nearest_atom_with_the_most_spin_Å": 7.97, "neighbours": "4 Ge at 2.45 Å", "spin_on_each_atom": {"HSE06": -0.01, "DD-PBE0": -0.008, "r²SCAN": -0.009, "PBEsol": -0.007, "PBEsol on the mesh": -0.006}, "spin_in_its_sphere_in_HSE06": {"p": -0.005}, "isotropic_a_MHz": {"HSE06": 1.13, "DD-PBE0": 0.76, "r²SCAN": 1.09, "PBEsol": 0.67, "PBEsol on the mesh": 0.67}, "axial_b_MHz": {"HSE06": 0.27, "DD-PBE0": 0.2, "r²SCAN": 0.23, "PBEsol": 0.17, "PBEsol on the mesh": 0.17}, "principal_values_in_HSE06_MHz": [1.68, 0.86, 0.86], "axis_of_b_in_HSE06": "0.63 0.63 -0.45"}], "agreement_between_methods": {"about": "Each is against HSE06. The overlap is 1 − Σ|s − s′|/Σ(|s| + |s′|) over all atoms, and is 1 where their spins are the same. The counts and the mean are over the shells above that have a principal value of 5 MHz or more in HSE06, and the mean is of the changes' sizes, in the principal value whose axis lies nearest to that of HSE06's largest.", "DD-PBE0": {"overlap_of_the_atoms'_spins": 0.9, "shells_with_the_same_sign_of_a": "2 of 2", "same_strongest_shell": true, "mean_change_in_the_largest_principal_value_percent": 23}, "r²SCAN": {"overlap_of_the_atoms'_spins": 0.93, "shells_with_the_same_sign_of_a": "1 of 2", "same_strongest_shell": true, "mean_change_in_the_largest_principal_value_percent": 100}, "PBEsol": {"overlap_of_the_atoms'_spins": 0.85, "shells_with_the_same_sign_of_a": "2 of 2", "same_strongest_shell": true, "mean_change_in_the_largest_principal_value_percent": 23}}, "host_crystal": {"space_group": "Fd-3m", "primitive_cell_Å": ["0.0000 2.8289 -2.8289", "-2.8285 -2.8288 0.0000", "0.0000 2.8289 2.8289"], "supercell_matrix": [[3, 6, 3], [3, 0, 3], [3, 0, -3]], "nearest_image_Å": 17}, "run_times": ["a rough start in PBEsol or PBEsol+U, an HSE06 relaxation, and the couplings in HSE06 and then in the three other methods, and in PBEsol on a mesh, in VASP (216 atoms): 50,577 s on 32 vCPUs (AMD EPYC)."]}